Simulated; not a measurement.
{"formula": "La2Cu2Ga", "space_group": "Immm", "property": "plasma frequency and Fermi velocity", "method": {"name": "r²SCAN", "program": "The DFT code and BoltzTraP2 26.3.1", "known_error": "In our tests on 28 metals, its plasma frequencies missed the measured ones by 13% in the median and were mostly too high, most of all in the magnets Fe and FeSn, at 1.7 and 2.6 times the measured."}, "notes": ["BoltzTraP2 interpolated the bands from 903 irreducible k-points. The sums over the Fermi surface are at 300 K, without spin–orbit coupling. The plasma frequency is Drude's, unscreened. All electrons are taken to have one mean free path λ, which isn't calculated. Correlations that make electrons heavier are left out."], "caution": "The crystal's structure or ground state is in some doubt; see the notes after the results.", "structure": {"cell": {"a": 4.333, "b": 5.51, "c": 9.197}, "sites": [["La", "4i", 0, 0, 0.303], ["Cu", "4g", 0, 0.2586, 0], ["Ga", "2b", 0, 0.5, 0.5]], "relaxed_in": "r²SCAN", "starting_structure": "a calculated one from the Alexandria database"}, "values": {"plasma_frequency_eV": 3.73, "rms_fermi_velocity_1e5_m_per_s": 3.49, "resistivity_times_mean_free_path_1e-16_ohm_m2": 13.2, "lowest_plasma_frequency_eV": 3.37, "highest_plasma_frequency_eV": 4.27, "resistivity_times_mean_free_path_along_best_axis_1e-16_ohm_m2": 10.1, "resistivity_times_mean_free_path_along_worst_axis_1e-16_ohm_m2": 15.9}, "ground_state": {"method": "r²SCAN", "program": "dft", "energy_above_hull_meV_per_atom": 48, "magnetic_order": "none", "kind_of_order_is_decided_in_this_method": false}, "notes_on_the_results": {"notes": ["The plasma frequency is 4.27 eV along b, 3.49 along a and 3.37 along c, with a root mean square of 3.73. On their own k-mesh, these sums have 0.96 states per eV and atom at the Fermi level.", "The resistivity times λ is 10.1 × 10⁻¹⁶ Ω m² along b, 15.3 along a and 15.9 along c, with a harmonic mean of 13.2.", "The remaining notes are on the crystal's structure and ground state.", "Learned potentials relaxed some other structures of this formula and put them higher, and DFT didn't calculate them, so one may still be lower.", "The magnetic order is undecided, since the lowest states are too close to rank with confidence."]}, "run_times": {"this_property": ["r²SCAN single point with band energies, 4 runs (5 atoms, 480 k-points): from 16 s (bands at 132 k-points) to 27 s (bands at 320 k-points) on 4 vCPUs (AMD EPYC), summing to 83 s.", "r²SCAN single point with band energies (5 atoms, 480 k-points, bands at 903 k-points): 13 s on 16 vCPUs (AMD EPYC).", "BoltzTraP2, band interpolation and Boltzmann transport, 3 runs (5 atoms, 5 bands): from 4 s (132 irreducible k-points) to 7 s (903 irreducible k-points) on 4 vCPUs (Intel Xeon), summing to 16 s.", "Together these used 10 vCPU-minutes."]}}